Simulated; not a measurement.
{"formula": "C13H14Cl2N2Pb", "space_group": "P2_1/m", "property": "surface energy and band edges", "of": {"face": "(0 0 1)", "termination": "2 H, with 2 H at 0.33 Å and Cl at 0.42 Å beneath it as cut"}, "method": {"name": "r²SCAN+rVV10 on a slab, with HSE06 for the band edges that are marked so", "program": "dft", "known_error": "In our tests on ten faces, ionisation energies were on average 0.4 eV off in HSE06 and 0.8 in r²SCAN, and up to 1.1 and 1.7 too low (MgO), and seven faces' affinities 0.3 and 0.4 eV off on average, and up to 0.9 and 1.2; the surface energy is untested."}, "notes": ["The band edges are the crystal's own, and leave out the face's states in the gap.", "Layers, chains or molecules can stay where the learned potential left them, with forces under the limit, so the outer atoms' moves are unsure.", "The cut breaks only long contacts, 3.2 H–Cl (2.86 Å) per nm², for the two new faces together.", "The slab is bare and stoichiometric. A learned potential (PET-OMat) chose its cut and starting positions, from which r²SCAN+rVV10 relaxed it, with its middle held. A reconstruction may have been missed.", "The remaining notes are on the crystal's structure and ground state.", "Without spin–orbit coupling, the gap in r²SCAN+rVV10 of a halide of Tl or Pb is typically about 10% too narrow."], "caution": "The crystal's structure or ground state is in some doubt; see the notes after the results.", "values": {"surface_energy_J_per_m2": 0.14, "ionisation_energy_eV": 5.62, "electron_affinity_eV": 2.41, "ionisation_energy_hse06_eV": 6.06, "electron_affinity_hse06_eV": 2.01, "gap_at_face_eV": 3.01, "filled_surface_states_above_valence_top_eV": 0.2, "tensile_surface_stress_averaged_over_directions_N_per_m": 0.1, "outer_atoms_move_out_from_slab_middle_A": {"H": 0.09}}, "structure": {"cell": {"a": 4.168, "b": 15.192, "c": 11.113, "beta": 101.97}, "sites": [["N", "4f", 0.1415, 0.0779, 0.2365], ["H", "2e", 0.0789, 0.25, 0.8318], ["H", "2e", 0.9031, 0.25, 0.672], ["H", "4f", 0.0919, 0.5747, 0.9456], ["H", "4f", 0.1002, 0.5753, 0.4515], ["H", "4f", 0.3861, 0.1702, 0.6299], ["H", "4f", 0.3612, 0.0706, 0.9309], ["H", "4f", 0.3535, 0.0701, 0.4209], ["H", "4f", 0.5637, 0.1695, 0.7892], ["Pb", "2e", 0.2553, 0.25, 0.2272], ["C", "2e", 0.1342, 0.25, 0.7396], ["C", "4f", 0.0521, 0.5387, 0.8595], ["C", "4f", 0.0533, 0.544, 0.3617], ["C", "4f", 0.158, 0.0838, 0.7371], ["C", "4f", 0.2033, 0.0415, 0.8507], ["C", "4f", 0.1953, 0.0362, 0.3448], ["C", "4f", 0.3316, 0.1678, 0.7221], ["Cl", "2e", 0.6672, 0.25, 0.0407], ["Cl", "2e", 0.8634, 0.25, 0.4124]], "relaxed_in": "r²SCAN+rVV10", "starting_structure": "a measured one from the Crystallography Open Database", "slab": {"atoms": 192, "thickness_A": 32.6, "surface_cell": {"a": 4.17, "b": 15.19, "gamma": 90.0}}}, "ground_state": {"method": "r²SCAN+rVV10", "program": "dft", "energy_above_hull_meV_per_atom": 153, "magnetic_order": "none"}, "notes_on_the_results": {"notes": ["The values leave out spin–orbit coupling, which takes the crystal's gap from 3.22 to 3.16 eV, and can move both band edges.", "Another cut of this face gives 0.14 J/m².", "The remaining notes are on the crystal's structure and ground state.", "The crystal's relaxation moved far from the starting structure.", "Its volume ends 6% smaller than in the measured structure from which it began. The calculation leaves out thermal and zero-point expansion."]}, "run_times": {"this_property": ["The learned potential PET-OMat, first guess at the structure, which DFT may not use (64 atoms): 29 s on 4 vCPUs (Intel Xeon).", "The learned potential PET-OMat, screening and relaxations of candidate slabs, 5 runs: from 8 s (at most 128 atoms) to 23 min (at most 200 atoms, 8 faces) on 16 vCPUs (Intel Xeon), summing to 43 min.", "r²SCAN+rVV10 relaxation in a fixed cell, 8 runs (cell with vacuum): from 52 s (128 atoms, 8 k-points, 9 steps) to 4.5 min (192 atoms, 8 k-points, 12 steps) on 16 vCPUs, summing to 17 min.", "r²SCAN+rVV10 single point, 15 runs: from 12 s (64 atoms, 30 k-points) to 4.1 min (320 atoms, 4 k-points, cell with vacuum) on 16 vCPUs, summing to 13 min.", "r²SCAN+rVV10 single point with band energies, 6 runs: from 7 s (64 atoms, 12 k-points, bands at 1 k-point) to 2.9 min (320 atoms, 4 k-points, bands at 12 k-points, cell with vacuum) on 16 vCPUs, summing to 7.7 min.", "HSE06 single point with band energies (64 atoms, 10 k-points, bands at 2 k-points): 26 s on 32 vCPUs (AMD EPYC).", "HSE06 single point, 4 runs (cell with vacuum): from 38 s (128 atoms, 3 k-points) to 7.3 min (192 atoms, 2 k-points) on 16 vCPUs, summing to 10 min.", "Together these used 24 vCPU-hours.", "These runs were for 4 cuts of its faces together."]}}